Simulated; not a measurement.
{"formula": "Ba6TeSe3S2", "space_group": "C2/m", "property": "Seebeck coefficient against doping and temperature", "of": {"carriers": "holes"}, "method": {"name": "Boltzmann equation at a constant relaxation time, on HSE06's bands with spin–orbit coupling, as our own script fitted them to its levels and r²SCAN's", "program": "The DFT code and BoltzTraP2 26.3.1", "known_error": "In our only tests with gaps over 1 eV in r²SCAN, on three oxides and TiCoSb, whose gaps reach 2.2 eV, it fell short of all 14 measured coefficients, typically by a third. Our checks add no k-points between the lines that a note describes, so a value can occasionally be off by several times what they show, above all where many bands cross near an edge, as in a supercell."}, "notes": ["Each mass is that of one parabolic band with as many holes and the same conductivity or Seebeck coefficient.", "While one sign of carrier conducts, the coefficient depends on how the relaxation time changes with energy, and not on its length. The second set of values has scattering in proportion to the density of states, which in doped crystals missed measurements by more, nearly always falling short, and sometimes had the wrong sign.", "The highest power factor is sought among the dopings of 10¹⁷ to 10²¹ per cm³ that give the coefficient the carriers' own sign, and leave the Fermi level within 0.5 eV of the gap.", "Doping only moves the Fermi level in the static crystal's bands, which is crude at 10²¹ per cm³. Phonon drag and polarons are left out, and whether the crystal can be so doped or so heated isn't calculated.", "The remaining notes are on the crystal's structure and ground state.", "The gap in r²SCAN+rVV10 is typically 20 to 30% too narrow, by our tests.", "With spin–orbit coupling a gap in r²SCAN+rVV10 is usually too narrow, so it needn't be nearer the real one than the gap without."], "caution": "Some of these results are doubtful; see the notes after them.", "values": {"net_doping_per_cm3": [1e+18, 1e+19, 1e+20, 1e+21], "seebeck_coefficient_microvolt_per_K": {"300 K": [464, 270, 97, 32], "600 K": [552, 355, 169, 63], "900 K": [614, 416, 227, 91]}, "seebeck_coefficient_with_scattering_by_density_of_states_microvolt_per_K": {"300 K": [408, 219, 66, -15], "600 K": [497, 300, 114, -16], "900 K": [547, 350, 157, 1]}, "seebeck_coefficient_by_axis_microvolt_per_K": {"best conducting": {"300 K": [466, 272, 96, 23], "600 K": [548, 350, 162, 48], "900 K": [603, 406, 215, 76]}, "second": {"300 K": [465, 270, 94, 26], "600 K": [545, 348, 160, 55], "900 K": [599, 402, 210, 85]}, "third": {"300 K": [430, 240, 146, 59], "600 K": [674, 482, 321, 106], "900 K": [758, 560, 364, 131]}}, "conductivity_over_relaxation_time_1e18_per_ohm_m_s": {"300 K": [0.05, 0.49, 4.2, 21], "600 K": [0.04, 0.4, 3.6, 20], "900 K": [0.032, 0.31, 2.9, 18]}, "conductivity_over_relaxation_time_by_axis_1e18_per_ohm_m_s": {"best conducting": {"300 K": [0.084, 0.83, 7.3, 29], "600 K": [0.068, 0.67, 6.0, 27], "900 K": [0.051, 0.51, 4.6, 25]}, "second": {"300 K": [0.061, 0.6, 5.2, 21], "600 K": [0.048, 0.48, 4.2, 19], "900 K": [0.036, 0.36, 3.3, 17]}, "third": {"300 K": [0.0044, 0.041, 0.27, 13], "600 K": [0.0048, 0.048, 0.54, 13], "900 K": [0.0073, 0.074, 0.81, 11]}}, "fermi_level_below_the_valence_band_top_eV": {"300 K": [-0.07, -0.01, 0.08, 0.32], "600 K": [-0.21, -0.09, 0.05, 0.3], "900 K": [-0.37, -0.19, 0.0, 0.27]}, "conductivity_mass_in_electron_masses": {"300 K": [0.57, 0.58, 0.66, 1.3], "600 K": [0.7, 0.71, 0.79, 1.4], "900 K": [0.89, 0.9, 0.97, 1.6]}, "seebeck_mass_in_electron_masses": {"300 K": [0.8, 0.8, 0.74, 1.1], "600 K": [0.79, 0.79, 0.79, 1.1], "900 K": [0.85, 0.85, 0.87, 1.1]}, "highest_power_factor_over_relaxation_time_1e10_W_per_m_K2_s": {"300 K": 4.8, "600 K": 10, "900 K": 17}, "doping_at_that_power_factor_per_cm3": {"300 K": 4e+19, "600 K": 1e+20, "900 K": 3e+20}, "seebeck_coefficient_at_that_power_factor_microvolt_per_K": {"300 K": 158, "600 K": 158, "900 K": 152}, "gap_of_these_bands_eV": 2.35}, "structure": {"cell": {"a": 20.36, "b": 4.671, "c": 9.36, "beta": 103.25}, "sites": [["Ba", "4i", 0.1692, 0, 0.5786], ["Ba", "4i", 0.1714, 0, 0.0923], ["Ba", "4i", 0.4971, 0, 0.7367], ["Te", "2a", 0, 0, 0], ["Se", "2c", 0, 0, 0.5], ["Se", "4i", 0.3349, 0, 0.169], ["S", "4i", 0.3315, 0, 0.6632]], "relaxed_in": "r²SCAN+rVV10", "starting_structure": "a calculated one from the Alexandria database"}, "ground_state": {"method": "r²SCAN+rVV10", "program": "dft", "energy_above_hull_meV_per_atom": 25, "magnetic_order": "none"}, "notes_on_the_results": {"notes": ["The bands are r²SCAN's, corrected by a fit to HSE06's own levels at 36 k-points. Near the edges the fit misses a point that is left out of it by about 1 meV, on average.", "The bands have a gap of 2.35 eV, against a gap of 1.95 eV in r²SCAN with spin–orbit coupling.", "Within 0.3 eV of their top, the valence bands have maxima at Γ (one valley) and at Γ (one valley, 0.18 eV lower).", "The sums count the calculated bands' states within 1.2 eV of the band edges, with BoltzTraP2's limit on the Fermi function's argument (fd._FD_XMAX) set to 60. For the second set, our script finds the mean squared velocity at each energy in bins of 0.005 meV, on up to eight randomly shifted k-meshes.", "BoltzTraP2 interpolated the bands from 1,409 k-points that symmetry leaves distinct, and misses further points near the edges by about 1 meV. The crystal's lattice planes lie up to 9.9 Å apart, so each k-point near a band edge was put on a line of 16 across the zone, at right angles to those planes. As a check, the sums were repeated with lines of half as many, and with a Fourier series that is smoother from one line to the next, each time with other random shifts. That changes the given tables of Seebeck coefficients and conductivities by 1% or less, with a coefficient's size taken as at least 86 μV/K and at most 500.", "The values without an axis are for grains of all orientations side by side. In so low a symmetry the axes are the conductivity's principal ones, which are found anew at each doping and temperature. It can conduct under 5% as well along the third as it does at best, so the coefficient there is of little use."]}, "run_times": {"this_property": ["r²SCAN single point, 2 runs (12 atoms): 11 s (25 k-points) and 27 s (96 k-points) on 4 vCPUs (AMD EPYC).", "r²SCAN single point with band energies (12 atoms, 25 k-points, bands at 62 k-points): 11 s on 16 vCPUs (AMD EPYC).", "r²SCAN single point with band energies, 2 runs (12 atoms, 25 k-points): 14 s (bands at 10 k-points) and 22 s (bands at 33 k-points) on 4 vCPUs (AMD EPYC).", "r²SCAN+SOC single point with band energies, 8 runs (12 atoms, 25 k-points): from 12 s (bands at 6 k-points) to 79 s (bands at 86 k-points) on 16 vCPUs, summing to 6.4 min.", "Gaussian-process model of a hybrid's correction to the bands, 3 runs: 2 s each on 4 vCPUs (AMD EPYC), summing to 6 s.", "HSE06+SOC single point with band energies, 2 runs (12 atoms, 10 k-points, light settings): 76 s (bands at 12 k-points) and 1.7 min (bands at 18 k-points) on 32 vCPUs (AMD EPYC).", "r²SCAN+SOC single point with band energies, 10 runs (12 atoms, 25 k-points): from 1.7 min to 4.9 min (both of those: bands at 100 k-points) on 16 vCPUs (Intel Xeon), summing to 29 min.", "BoltzTraP2, band interpolation and Boltzmann transport, 3 runs (12 atoms, 11 bands): from 39 s (724 irreducible k-points) to 58 s (1,409 irreducible k-points) on 4 vCPUs (AMD EPYC), summing to 2.3 min.", "BoltzTraP2, band interpolation and search for valleys (12 atoms, 11 bands, 418 irreducible k-points): 13 s on 4 vCPUs (AMD EPYC).", "Together these used 11 vCPU-hours."]}}